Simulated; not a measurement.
{"formula": "CaCuO2", "space_group": "P4/mmm", "property": "Bader charges", "method": {"name": "r²SCAN+U (U = 3 eV on Cu), with Bader's analysis of the density", "program": "our DFT code", "known_error": "In our tests on over 100 crystals, our DFT code's and VASP's mean charges of an element differed by 0.01 e in the median, and by about 0.3 e at most, in perchlorates, where our DFT code's match a calculation with all the electrons."}, "notes": ["A Bader charge is not an oxidation state: in a salt it's usually smaller, and in an alloy it also counts how the atoms share the space.", "Our own script averages the atoms' charges, and gives any maximum of the density on a bond between two like atoms of a non-metal or metalloid to those atoms.", "The remaining notes are on the crystal's structure and ground state.", "In our tests on ten oxides and oxychlorides of divalent Cu, the gap in r²SCAN with a U missed measured ones by 0.4 eV on average, and was from 1.0 too narrow to 0.4 too wide.", "r²SCAN+U can choose the wrong magnetic order, or give one to a crystal that really has none."], "values": {"mean_charges_e": {"Ca": 1.58, "Cu": 1.02, "O": -1.3}, "mean_basin_volumes_Å3": {"Ca": 11.1, "Cu": 11.0, "O": 12.3}}, "structure": {"cell": {"a": 3.848, "c": 3.155}, "sites": [["Ca", "1a", 0, 0, 0], ["Cu", "1d", 0.5, 0.5, 0.5], ["O", "2e", 0, 0.5, 0.5]], "relaxed_in": "r²SCAN+U (U = 3 eV on Cu)", "starting_structure": "a guess, made by putting other elements into another crystal's structure, and relaxing or resizing it with learned potentials"}, "ground_state": {"method": "r²SCAN+U", "program": "our DFT code", "energy_above_hull_meV_per_atom": 13, "magnetic_order": "antiferromagnetic"}, "notes_on_the_results": {"notes": ["The remaining notes are on the crystal's structure and ground state.", "The crystal's relaxation began in space group Cmme with 8 atoms in the primitive cell, and ended within 0.03 Å of the higher symmetry of space group P4/mmm."]}, "run_times": {"this_property": ["Our DFT code, r²SCAN+U single point with Bader charges (16 atoms, 192 k-points, spin-polarised): 15 s on 16 vCPUs (AMD EPYC)."]}}